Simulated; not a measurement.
{"formula": "Rb2CdSnBr6", "space_group": "R-3", "property": "orbital make-up of the electronic states", "method": {"name": "r²SCAN+rVV10, with Löwdin's projections of the states", "program": "our DFT code", "known_error": "In our tests on 61 crystals, our DFT code and VASP agreed within 0.05 eV on a centre and 1 point on a share nine times in ten, but another choice of orbitals often changes a share by 10 to 60% of itself, and typically moves a centre by 0.1 eV, or by 0.3 for an early metal's d and 0.7 for a metal's p."}, "notes": ["Our DFT code projects the states on free atoms' orbitals, made orthogonal by Löwdin's method, and our own script averages over energy, so counts and shares are approximate.", "A shell's centre is the mean energy of the middle 80% of its filled states, over all its element's atoms, and its marks are the means around their 10% and 90% points. Its count includes its share of the bonds, so a formally empty shell has one too.", "In our tests against measurement (in arXiv:1505.05245 and arXiv:2007.11150), r²SCAN put the d states of Zn and Cd 1.6 to 3.2 eV too high.", "Energies are from the valence-band top, and states are counted down to −17 eV. A shell may have gaps between its marks, so its centre is a mean and needn't be a level. Weight in a distant band can pull a mark far out, and the centre too.", "The shares of the highest filled and the lowest empty state are means over any states that are degenerate with them. Those within 0.3 eV can differ, since a flatter band nearby can outweigh that state.", "These states are calculated without spin–orbit coupling, which would split Br 4p, Rb 4p and Sn 5p.", "The remaining notes are on the crystal's structure and ground state.", "The gap of a halide in r²SCAN+rVV10 is typically 25 to 35% too narrow, by our tests."], "caution": "Some of these results are doubtful; see the notes after them.", "values": {"filled_shells": {"Rb 4p": {"electrons_per_atom": 6.0, "centre_eV": -10.41, "lower_mark_eV": -10.4, "upper_mark_eV": -10.4}, "Cd 4d": {"electrons_per_atom": 10.0, "centre_eV": -8.22, "lower_mark_eV": -8.4, "upper_mark_eV": -8.1}, "Sn 5s": {"electrons_per_atom": 1.9, "centre_eV": -5.08, "lower_mark_eV": -8.1, "upper_mark_eV": -0.3}, "Sn 5p": {"electrons_per_atom": 1.5, "centre_eV": null, "lower_mark_eV": null, "upper_mark_eV": -2.4}, "Br 4p": {"electrons_per_atom": 5.6, "centre_eV": -2.34, "lower_mark_eV": -4.1, "upper_mark_eV": -1.5}}, "shares_within_0.3_eV_of_the_valence_band_top_percent": {"Br 4p": 67, "Sn 5s": 28, "Cd 4d": 2, "the rest": 3}, "shares_within_0.3_eV_of_the_conduction_band_bottom_percent": {"Sn 5p": 40, "Br 4p": 13, "the rest": 47}, "shares_of_the_highest_filled_state_percent": {"Br 4p": 68, "Sn 5s": 27, "Cd 4d": 2, "the rest": 3}, "shares_of_the_lowest_empty_state_percent": {"Sn 5p": 41, "Br 4p": 10, "the rest": 49}}, "structure": {"cell": {"a": 7.987, "c": 18.661}, "sites": [["Rb", "6c", 0, 0, 0.2458], ["Cd", "3a", 0, 0, 0], ["Sn", "3b", 0, 0, 0.5], ["Br", "18f", 0.0128, 0.4349, 0.7492]], "relaxed_in": "r²SCAN+rVV10", "starting_structure": "a calculated one from the Alexandria database"}, "ground_state": {"method": "r²SCAN+rVV10", "program": "our DFT code", "energy_above_hull_meV_per_atom": 39, "magnetic_order": "none"}, "notes_on_the_results": {"notes": ["Part of Sn 5p lies far down, among the s bands, which pull its lower mark down to −14.7 eV, and can pull its centre too, which comes out at −4.98 eV, so neither is given as a value.", "The highest energy at which Rb 4p holds most of the states is −10.34 eV, and the next band begins 1.85 eV above that.", "The rest of the states lies in shells that aren't named, such as most elements' outer s, or in no orbital, as between the atoms. At the conduction-band bottom it is so large that the named shells are a poor description. Most metals' empty p shells aren't projected on, so their neighbours' counts and shares take in part of that weight."]}, "run_times": {"this_property": ["Our DFT code, r²SCAN+rVV10 single point with density of states (10 atoms, 4×4×4 k-mesh, 9×9×9 k-mesh for the density of states): 19 s on 16 vCPUs (Intel Xeon)."]}}